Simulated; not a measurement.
{"formula": "Ag3TeSe", "space_group": "R32", "property": "band gap", "method": {"name": "HSE06, without phonons or spin–orbit coupling, but for the values that name the coupling", "program": "dft", "known_error": "In our tests HSE06 closed several narrow gaps, of up to 0.3 eV, and an optical one of 0.75 eV. A zero can also be false where the real crystal has a lower symmetry."}, "notes": ["The calculation keeps the crystal's symmetry, so it could miss a gap that needs orbitals or charges to order, or atoms to pair.", "The remaining notes are on the crystal's structure and ground state.", "r²SCAN puts Cu's and Ag's filled d levels too high, so such a compound's gap is typically 0.6 to 1.1 eV too narrow, and can close."], "values": {"band_gap_eV": 0.0, "band_gap_with_spin_orbit_eV": 0.0}, "structure": {"cell": {"a": 7.205, "c": 15.754}, "sites": [["Ag", "18f", 0.0256, 0.2572, 0.2467], ["Te", "6c", 0, 0, 0.0998], ["Se", "6c", 0, 0, 0.3782]], "relaxed_in": "r²SCAN", "starting_structure": "a calculated one from the Alexandria database"}, "ground_state": {"method": "r²SCAN", "program": "dft", "energy_above_hull_meV_per_atom": 40, "band_gap_eV": 0.0, "band_gap_with_spin_orbit_eV": 0.0, "magnetic_order": "none"}, "notes_on_the_results": {"notes": ["The bands touch, cross or nearly do, so any gap is under 0.05 eV.", "The band edges aren't followed once the gap has closed, so how far the bands overlap or have crossed is unknown.", "When HSE06 is made self-consistent with spin–orbit coupling, any gap is still under 0.05 eV."]}, "run_times": {"this_property": ["HSE06 single point with band energies (10 atoms, 4×4×4 k-mesh, bands at 6 k-points): 60 s on 16 vCPUs (AMD EPYC).", "HSE06 single point (10 atoms, 4×4×4 k-mesh): 27 s on 16 vCPUs (AMD EPYC).", "HSE06+SOC single point with band energies (10 atoms, 4×4×4 k-mesh, bands at 3 k-points): 7.7 min on 32 vCPUs (AMD EPYC).", "Together these used 4.5 vCPU-hours."]}}